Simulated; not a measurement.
{"material": "amorphous Zr₀.₈Si₀.₂O₂ on monolayer WS₂", "family": "amorphous insulators on monolayer channels", "design": {"channel": "WS2", "host": "Zr", "guest": "Si", "share": 0.2, "nitrogen": 0}, "what": "one periodic stack of amorphous Zr₀.₈Si₀.₂O₂ and monolayer WS₂, with two interfaces", "formula": "W12Zr32H8O84S24Si8", "method": "A stack is periodic, with one perfect trigonal prismatic sheet of 12 formula units between the two faces of a film of the insulator. The film was melted and quenched alone by the learned potential PET-MAD, with every mass set to 25 u, and four hydrogens on each face, which extra anions balance (two H₂O in an oxide). Restraints kept it within 21 Å, the anions apart, and each hydrogen on an anion near its face. That potential, with D3's dispersion, laid the sheet on the film and set the stack's height. Then r²SCAN+rVV10 relaxed its atoms for up to about eight steps at Γ, and r²SCAN at one other k-point lined up the sheet and the film's middle by the potentials at their atoms. The insulator's edges are medians over 6 cells of the glass alone, which PET-MAD quenched and r²SCAN relaxed. They are from PBE0 with 1/ε∞ of exact exchange, in one snapshot of PET-MAD's zero-point and 300 K vibrations. The sheet is cut from the 2H crystal, as r²SCAN+rVV10 relaxes that. Its edges are the free sheet's in HSE06, each moved as spin–orbit coupling moves r²SCAN's. The code is our DFT code, but for the crystal, the spin–orbit shifts and the glass's ε∞, which are VASP's.", "check_against_measurements": {"summary": "This method failed its check, against 20 barriers for holes by photoemission on MoS₂ and WS₂ of one or more layers. A change of insulator was 1.31 eV off (root mean square), where 0.5 was allowed and predicting no change gives 1.28. The values were 1.0 eV off, and the worst, one each of TiO₂ and ZnO, 2.5 eV. Three changes of channel on silica were 0.95 eV off, against 0.57. Six conduction edges by internal photoemission were from 0.4 eV too low to 1.4 eV too high. These figures are from before hydrogen was tethered to the anions in the melt. The channel's gap, which the barrier for electrons subtracts, is unchecked, as are the density, the permittivity and the bonds.", "properties": {}}, "caveats": ["The barriers rest on the dipoles of the film's faces, which the potential and the assumed amount of hydrogen set, and the standard errors leave that out. The potential feels no long-range field, and nothing keeps a film unpolarised. So a stack's barriers are for the film's middle, between faces whose own can differ by 2 eV. An insulator that is grown on a sheet may meet it quite differently, and its screening of the sheet's gap isn't included.", "A stack has a gap if r²SCAN gives it over 0.3 eV at its one k-point. The others are averaged in, and the mean is unsound if they are the majority.", "By our own rule, a cell is partly crystallised if its cations' strongest Bragg peak is over half a perfect crystal's. Glassy ones have 0.15 to 0.4 of it, and some lie between.", "The hybrid's gaps of these glasses can miss those of real films by about 2 eV either way. Silica's is 9.9 eV against a measured 8.9 (Afanas'ev and Stesmans, 2000).", "The quick quench leaves defects in some films, such as molecules of water, or silicon with under four anions."], "against_photoemission": "This very pair wasn't compared. In the check's ZrO₂ on monolayer WS₂, the barrier for holes is 0.57 eV below one group's measured value. This design may miss by another amount.", "this_stack": {"electron_barrier_ev": 0.915, "hole_barrier_ev": 3.096, "r2scan_gap_at_one_k_point_ev": 2.405}, "mean_of_all_stacks": {"electron_barrier_ev": 1.439, "hole_barrier_ev": 2.573, "percent_with_a_gap": 100.0}, "partly_crystallised": false, "strongest_bragg_peak_of_the_cations": 0.219, "closest_pair_across_without_hydrogen": {"atoms": "S–O", "angstrom": 3.04}, "hydrogens_on_no_anion": 0, "quench_ps": 14.7, "structure_from_learned_potential": {"lattice_angstrom": [[10.97, 0.0, 0.0], [-5.485, 9.5, 0.0], [0.0, 0.0, 26.026]], "sites_fractional": [["W", 0.1647, 0.682, 0.0608], ["S", 0.8317, 0.3488, 0.0014], ["S", 0.8303, 0.3482, 0.1208], ["W", 0.332, 0.0158, 0.0611], ["S", 0.9977, 0.6816, 0.0014], ["S", 0.9984, 0.6823, 0.121], ["W", 0.1647, 0.1822, 0.0612], ["S", 0.8332, 0.8493, 0.0007], ["S", 0.8316, 0.8485, 0.1206], ["W", 0.3317, 0.5164, 0.0601], ["S", 0.998, 0.1823, 0.0017], ["S", 0.9976, 0.1815, 0.1211], ["W", 0.4979, 0.8482, 0.0605], ["S", 0.1639, 0.5154, 0.0006], ["S", 0.1656, 0.5162, 0.1206], ["W", 0.4988, 0.3488, 0.0605], ["S", 0.1658, 0.017, 0.0019], ["S", 0.1655, 0.0161, 0.1212], ["W", 0.6648, 0.6818, 0.0605], ["S", 0.331, 0.3477, 0.0005], ["S", 0.3319, 0.3505, 0.1196], ["W", 0.8309, 0.0147, 0.0609], ["S", 0.4988, 0.6824, 0.0002], ["S", 0.4982, 0.6821, 0.1204], ["W", 0.664, 0.1812, 0.0607], ["S", 0.3305, 0.849, 0.0008], ["S", 0.3316, 0.8488, 0.1207], ["W", 0.8312, 0.5156, 0.0611], ["S", 0.4976, 0.1815, 0.0006], ["S", 0.4988, 0.1827, 0.1207], ["W", 0.9986, 0.8488, 0.061], ["S", 0.6656, 0.5153, 0.0005], ["S", 0.6641, 0.5151, 0.1207], ["W", 0.9985, 0.349, 0.0612], ["S", 0.665, 0.0152, 0.0006], ["S", 0.6642, 0.0151, 0.1207], ["O", 0.7502, 0.3964, 0.8874], ["Si", 0.6908, 0.5721, 0.3294], ["Zr", 0.5405, 0.3203, 0.5522], ["O", 0.5953, 0.8968, 0.518], ["O", 0.6786, 0.8241, 0.384], ["Zr", 0.888, 0.4692, 0.3842], ["O", 0.7528, 0.641, 0.6492], ["O", 0.9087, 0.4121, 0.7648], ["O", 0.5327, 0.4394, 0.3118], ["O", 0.5781, 0.0174, 0.3777], ["Zr", 0.2365, 0.7429, 0.4257], ["O", 0.1567, 0.4138, 0.7121], ["O", 0.6479, 0.7147, 0.4755], ["O", 0.8266, 0.0817, 0.5639], ["O", 0.207, 0.6682, 0.7471], ["O", 0.5642, 0.1599, 0.2808], ["O", 0.0306, 0.4895, 0.5289], ["O", 0.0317, 0.2782, 0.8203], ["Zr", 0.6819, 0.4185, 0.8228], ["O", 0.3704, 0.1227, 0.5597], ["O", 0.3074, 0.5745, 0.8235], ["O", 0.6053, 0.3507, 0.6253], ["Zr", 0.5949, 0.9034, 0.4369], ["O", 0.7464, 0.1275, 0.4554], ["Zr", 0.1745, 0.3787, 0.3888], ["O", 0.9388, 0.172, 0.6668], ["Zr", 0.1494, 0.9238, 0.5345], ["O", 0.2103, 0.8483, 0.374], ["O", 0.9052, 0.3421, 0.3246], ["Zr", 0.7706, 0.871, 0.5388], ["O", 0.9183, 0.6495, 0.4257], ["Zr", 0.0609, 0.1419, 0.6093], ["Zr", 0.9562, 0.2624, 0.7442], ["O", 0.5978, 0.7025, 0.5784], ["O", 0.8505, 0.973, 0.4621], ["O", 0.5443, 0.0395, 0.6131], ["Si", 0.1759, 0.8847, 0.8531], ["O", 0.9129, 0.7999, 0.5046], ["O", 0.1096, 0.5353, 0.3984], ["O", 0.6984, 0.1453, 0.7134], ["O", 0.1246, 0.1865, 0.7479], ["Zr", 0.4686, 0.5783, 0.7897], ["O", 0.0899, 0.8606, 0.9066], ["O", 0.676, 0.9056, 0.6689], ["O", 0.7493, 0.4909, 0.545], ["O", 0.4881, 0.9645, 0.7638], ["Zr", 0.2555, 0.2259, 0.4814], ["O", 0.3013, 0.4266, 0.4578], ["O", 0.1152, 0.0999, 0.5379], ["Si", 0.1467, 0.4844, 0.5667], ["O", 0.4047, 0.5642, 0.6357], ["O", 0.407, 0.1548, 0.3753], ["Si", 0.4351, 0.5662, 0.5735], ["O", 0.0383, 0.0897, 0.8929], ["Si", 0.549, 0.1254, 0.7404], ["O", 0.4112, 0.7139, 0.4284], ["O", 0.6965, 0.7364, 0.7439], ["Zr", 0.4249, 0.2173, 0.2926], ["O", 0.4381, 0.1222, 0.7001], ["O", 0.3896, 0.4167, 0.7371], ["O", 0.5548, 0.4911, 0.8327], ["O", 0.8753, 0.1053, 0.3726], ["O", 0.89, 0.9071, 0.6057], ["Zr", 0.4837, 0.9899, 0.5378], ["O", 0.8258, 0.3089, 0.5984], ["Zr", 0.9325, 0.6044, 0.5032], ["O", 0.8444, 0.0596, 0.7736], ["O", 0.4676, 0.2926, 0.4699], ["Zr", 0.7076, 0.1488, 0.3226], ["Zr", 0.4834, 0.5727, 0.4286], ["O", 0.3756, 0.4947, 0.3629], ["O", 0.1256, 0.3114, 0.3164], ["O", 0.6264, 0.2005, 0.5179], ["Zr", 0.807, 0.4827, 0.62], ["Zr", 0.0037, 0.6173, 0.7531], ["Zr", 0.6503, 0.919, 0.7504], ["O", 0.8165, 0.6036, 0.7854], ["O", 0.9563, 0.5968, 0.6772], ["O", 0.1376, 0.5414, 0.6215], ["Si", 0.8848, 0.1207, 0.4337], ["O", 0.8462, 0.4105, 0.4635], ["Zr", 0.9688, 0.7929, 0.6461], ["Zr", 0.0358, 0.0731, 0.8167], ["O", 0.97, 0.809, 0.7274], ["Zr", 0.8598, 0.2775, 0.5182], ["O", 0.291, 0.8219, 0.6653], ["Zr", 0.3457, 0.0058, 0.6384], ["O", 0.3981, 0.2614, 0.2229], ["O", 0.1069, 0.7415, 0.8174], ["O", 0.2911, 0.873, 0.5655], ["O", 0.4304, 0.4275, 0.5507], ["O", 0.3105, 0.5818, 0.5457], ["O", 0.5461, 0.7966, 0.8117], ["O", 0.0905, 0.3163, 0.5664], ["O", 0.14, 0.7549, 0.488], ["Zr", 0.271, 0.6322, 0.6789], ["O", 0.4632, 0.6986, 0.7191], ["O", 0.9604, 0.9031, 0.3718], ["Zr", 0.3408, 0.7719, 0.809], ["O", 0.4343, 0.9596, 0.459], ["Si", 0.8437, 0.761, 0.7698], ["O", 0.5883, 0.2417, 0.784], ["O", 0.3278, 0.8926, 0.863], ["O", 0.2161, 0.0931, 0.3058], ["Zr", 0.1861, 0.0199, 0.3768], ["O", 0.8177, 0.5412, 0.3267], ["O", 0.985, 0.6993, 0.5818], ["Si", 0.2363, 0.317, 0.712], ["Zr", 0.7495, 0.1134, 0.6343], ["Zr", 0.6094, 0.6997, 0.6634], ["O", 0.8876, 0.8651, 0.8168], ["O", 0.1727, 0.1932, 0.4086], ["O", 0.7275, 0.7141, 0.2988], ["O", 0.6613, 0.582, 0.3918], ["O", 0.0079, 0.2647, 0.4584], ["O", 0.2275, 0.2535, 0.6545], ["O", 0.7522, 0.0208, 0.2814], ["Zr", 0.8292, 0.7748, 0.429], ["Zr", 0.5434, 0.1732, 0.4288], ["O", 0.1838, 0.0168, 0.8225], ["O", 0.6966, 0.2921, 0.3803], ["Zr", 0.8077, 0.9132, 0.325], ["O", 0.2144, 0.0232, 0.4637], ["O", 0.1453, 0.9779, 0.6231], ["H", 0.9852, 0.3322, 0.3124], ["H", 0.4581, 0.4624, 0.329], ["H", 0.3517, 0.2913, 0.1991], ["H", 0.1407, 0.2384, 0.302], ["H", 0.7899, 0.381, 0.9179], ["H", 0.1155, 0.3672, 0.8281], ["H", 0.0154, 0.1513, 0.9114], ["H", 0.0556, 0.9265, 0.9103]]}, "structure_after_r2scan": {"lattice_angstrom": [[10.97, 0.0, 0.0], [-5.485, 9.5, 0.0], [0.0, 0.0, 26.026]], "sites_fractional": [["W", 0.1516, 0.6987, 0.0647], ["S", 0.8194, 0.3661, 0.0052], ["S", 0.8183, 0.3645, 0.1251], ["W", 0.3189, 0.0321, 0.0645], ["S", 0.984, 0.6976, 0.0049], ["S", 0.9853, 0.6989, 0.1254], ["W", 0.1515, 0.1982, 0.0647], ["S", 0.8189, 0.865, 0.0044], ["S", 0.8183, 0.8651, 0.1251], ["W", 0.3187, 0.5329, 0.0642], ["S", 0.9851, 0.1988, 0.0046], ["S", 0.985, 0.1983, 0.1251], ["W", 0.4853, 0.8654, 0.0644], ["S", 0.1516, 0.5324, 0.0042], ["S", 0.1526, 0.5325, 0.125], ["W", 0.4858, 0.3649, 0.0644], ["S", 0.1521, 0.0324, 0.0048], ["S", 0.1526, 0.0322, 0.1252], ["W", 0.6518, 0.6984, 0.0647], ["S", 0.3184, 0.365, 0.0042], ["S", 0.3185, 0.3663, 0.1239], ["W", 0.8183, 0.0317, 0.0647], ["S", 0.4857, 0.699, 0.004], ["S", 0.4851, 0.6989, 0.1248], ["W", 0.6518, 0.1978, 0.0644], ["S", 0.318, 0.865, 0.0042], ["S", 0.3188, 0.8656, 0.1249], ["W", 0.8182, 0.5322, 0.0653], ["S", 0.4854, 0.1983, 0.0039], ["S", 0.4865, 0.1983, 0.1245], ["W", 0.9854, 0.8653, 0.0649], ["S", 0.6524, 0.532, 0.0044], ["S", 0.6507, 0.5314, 0.1253], ["W", 0.9861, 0.3657, 0.0649], ["S", 0.652, 0.0316, 0.004], ["S", 0.6517, 0.0317, 0.125], ["O", 0.7525, 0.3932, 0.8857], ["Si", 0.6856, 0.5599, 0.3291], ["Zr", 0.5384, 0.3215, 0.5473], ["O", 0.6002, 0.8892, 0.516], ["O", 0.6967, 0.8306, 0.3815], ["Zr", 0.8894, 0.462, 0.3814], ["O", 0.7558, 0.635, 0.6472], ["O", 0.9219, 0.411, 0.7606], ["O", 0.5404, 0.4256, 0.3104], ["O", 0.5807, 0.0072, 0.3763], ["Zr", 0.2424, 0.7281, 0.4255], ["O", 0.172, 0.4134, 0.7105], ["O", 0.6442, 0.7048, 0.4737], ["O", 0.8301, 0.081, 0.5614], ["O", 0.2121, 0.6695, 0.7432], ["O", 0.5643, 0.1507, 0.2801], ["O", 0.0348, 0.4712, 0.5273], ["O", 0.0429, 0.2791, 0.8183], ["Zr", 0.6801, 0.4176, 0.8228], ["O", 0.3619, 0.1327, 0.5575], ["O", 0.31, 0.575, 0.8209], ["O", 0.5983, 0.3475, 0.6206], ["Zr", 0.5884, 0.8725, 0.4355], ["O", 0.7389, 0.1117, 0.4542], ["Zr", 0.1569, 0.3562, 0.3921], ["O", 0.951, 0.1734, 0.6632], ["Zr", 0.147, 0.9134, 0.533], ["O", 0.2154, 0.8382, 0.3756], ["O", 0.9065, 0.3367, 0.321], ["Zr", 0.785, 0.8752, 0.538], ["O", 0.9177, 0.6389, 0.4253], ["Zr", 0.075, 0.1395, 0.6101], ["Zr", 0.9714, 0.2636, 0.7421], ["O", 0.6106, 0.7203, 0.5797], ["O", 0.8504, 0.9617, 0.4607], ["O", 0.5529, 0.0445, 0.6082], ["Si", 0.1827, 0.8854, 0.852], ["O", 0.9106, 0.7868, 0.5028], ["O", 0.1063, 0.5214, 0.3976], ["O", 0.7023, 0.1439, 0.7105], ["O", 0.1358, 0.186, 0.7468], ["Zr", 0.473, 0.5799, 0.789], ["O", 0.0968, 0.8594, 0.9053], ["O", 0.6831, 0.9071, 0.6688], ["O", 0.7545, 0.4781, 0.5423], ["O", 0.4944, 0.9661, 0.7622], ["Zr", 0.2367, 0.2119, 0.4841], ["O", 0.2732, 0.4087, 0.4619], ["O", 0.0897, 0.0716, 0.5358], ["Si", 0.1582, 0.4771, 0.5644], ["O", 0.4146, 0.5644, 0.6331], ["O", 0.4093, 0.1476, 0.3761], ["Si", 0.4507, 0.5846, 0.5713], ["O", 0.0388, 0.0868, 0.8919], ["Si", 0.5547, 0.1262, 0.7382], ["O", 0.41, 0.6869, 0.4278], ["O", 0.7032, 0.736, 0.7429], ["Zr", 0.4282, 0.2155, 0.2923], ["O", 0.4433, 0.1216, 0.6977], ["O", 0.4045, 0.4182, 0.736], ["O", 0.5555, 0.4922, 0.8334], ["O", 0.8896, 0.1099, 0.3722], ["O", 0.8927, 0.9027, 0.6069], ["Zr", 0.4904, 0.9825, 0.5341], ["O", 0.8237, 0.302, 0.5962], ["Zr", 0.9392, 0.5963, 0.5015], ["O", 0.8543, 0.0601, 0.7705], ["O", 0.4598, 0.3158, 0.4666], ["Zr", 0.7093, 0.139, 0.3195], ["Zr", 0.4809, 0.5221, 0.443], ["O", 0.3716, 0.4578, 0.3734], ["O", 0.1351, 0.3139, 0.3172], ["O", 0.6128, 0.1939, 0.5102], ["Zr", 0.8024, 0.475, 0.6186], ["Zr", 0.0086, 0.6149, 0.751], ["Zr", 0.6577, 0.9216, 0.7496], ["O", 0.8213, 0.6005, 0.7852], ["O", 0.9585, 0.5912, 0.6746], ["O", 0.143, 0.5308, 0.6195], ["Si", 0.8789, 0.1076, 0.4331], ["O", 0.849, 0.4022, 0.461], ["Zr", 0.9733, 0.7861, 0.6448], ["Zr", 0.044, 0.0739, 0.8165], ["O", 0.9733, 0.8034, 0.7258], ["Zr", 0.8492, 0.2692, 0.5153], ["O", 0.3014, 0.8233, 0.6606], ["Zr", 0.3535, 0.0093, 0.6353], ["O", 0.3819, 0.2537, 0.225], ["O", 0.1156, 0.7438, 0.8147], ["O", 0.2999, 0.8791, 0.5627], ["O", 0.4657, 0.4646, 0.5414], ["O", 0.3214, 0.5937, 0.5444], ["O", 0.5507, 0.7966, 0.8095], ["O", 0.1349, 0.318, 0.5654], ["O", 0.1442, 0.7438, 0.4871], ["Zr", 0.2776, 0.6311, 0.676], ["O", 0.4693, 0.6992, 0.7172], ["O", 0.9659, 0.8915, 0.3721], ["Zr", 0.3442, 0.7734, 0.8064], ["O", 0.4331, 0.9366, 0.4564], ["Si", 0.8495, 0.7587, 0.7692], ["O", 0.5958, 0.2444, 0.7812], ["O", 0.3347, 0.8926, 0.8613], ["O", 0.2177, 0.0851, 0.3082], ["Zr", 0.1891, 0.0098, 0.3775], ["O", 0.8228, 0.5421, 0.3278], ["O", 0.9895, 0.6945, 0.5793], ["Si", 0.2513, 0.316, 0.7113], ["Zr", 0.7558, 0.1094, 0.6331], ["Zr", 0.6181, 0.7009, 0.6633], ["O", 0.8959, 0.8649, 0.8156], ["O", 0.1587, 0.1728, 0.4116], ["O", 0.7288, 0.7069, 0.2997], ["O", 0.6562, 0.5733, 0.3921], ["O", 0.9982, 0.249, 0.4613], ["O", 0.2433, 0.2477, 0.6548], ["O", 0.7612, 0.0153, 0.2807], ["Zr", 0.8265, 0.7625, 0.427], ["Zr", 0.5475, 0.1502, 0.424], ["O", 0.1925, 0.0184, 0.8214], ["O", 0.7003, 0.2818, 0.3784], ["Zr", 0.8223, 0.9079, 0.3221], ["O", 0.2241, 0.0195, 0.4651], ["O", 0.1484, 0.9717, 0.6215], ["H", 0.9897, 0.3324, 0.3092], ["H", 0.421, 0.4605, 0.3417], ["H", 0.3513, 0.2971, 0.1999], ["H", 0.1579, 0.2553, 0.2963], ["H", 0.7823, 0.3842, 0.9196], ["H", 0.1219, 0.3698, 0.8282], ["H", 0.0214, 0.1454, 0.9148], ["H", 0.0651, 0.927, 0.9106]]}, "definitions": "The barrier for holes is the channel's valence edge less the insulator's, and that for electrons is the insulator's conduction edge less the channel's. By our own rule, the glass's valence edge passes over one filled level for every 20 anions, which in oxides usually puts it 0.2 to 0.7 eV under the highest, and with nitrogen can put it further. Its conduction edge passes over up to as many empty levels that are spread over fewer than ten atoms.", "run_times": ["r²SCAN and HSE06 on the channel in our DFT code, 2 runs (3 to 12 atoms): 22 to 28 s each on 16 vCPUs (AMD EPYC, Intel Xeon).", "melt, quench and vibrations of the glass with PET-MAD, 6 runs (105 atoms): 1,976 to 2,163 s each on 4 vCPUs (AMD EPYC).", "r²SCAN relaxation of the glass in our DFT code, 6 runs (105 atoms): 172 to 545 s each on 16 vCPUs (AMD EPYC, Intel Xeon).", "levels of the glass in our DFT code, once with HSE06 and twice with dielectric-dependent PBE0, 6 runs (105 atoms): 219 to 463 s each on 16 vCPUs (AMD EPYC, Intel Xeon).", "melt and quench of the film with PET-MAD, 16 runs (132 atoms): 818 to 2,270 s each on 4 vCPUs (AMD EPYC, Intel Xeon).", "relaxation of the sheet on the film with PET-MAD and D3, 16 runs (168 atoms): 542 to 811 s each on 4 vCPUs (AMD EPYC).", "r²SCAN+rVV10 relaxation of the stack in our DFT code, 16 runs (168 atoms): 67 to 172 s each on 16 vCPUs (AMD EPYC, Intel Xeon)."]}